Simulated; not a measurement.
{"formula": "YAuSnSe3", "space_group": "Pnma", "property": "relaxed structure and formation energy", "method": {"name": "r²SCAN+rVV10", "program": "dft"}, "notes": ["A learned potential took the relaxation's first steps, and DFT finished it. No distortion of lower symmetry was looked for, except any that an order of spins or orbitals brings, so the crystal may be unstable against one.", "The values with spin–orbit coupling rest on a further run, with no atom moved. All the others leave it out.", "The hull is built from a list of measured and predicted phases of these elements, in the same method. Most of those were relaxed by a learned potential and then loosely by DFT, which in a few left the potential's cell as it was.", "In our tests the cohesive energies of 22 transition metals missed by 0.4 eV per atom on average, and a compound carries its elements' errors in proportion.", "A label such as Se1 counts that element's sites, in the structure's order.", "The formation energy is relative to hcp Y (ferromagnetic in r²SCAN+rVV10, unlike the real metal; the moments lower that metal by about 40 meV per Y atom), fcc Au, grey Sn and trigonal Se.", "Our list of phases has no other structure of this formula, so none was compared."], "caution": "Some of these results are doubtful; see the notes after them.", "structure": {"cell": {"a": 12.114, "b": 4.145, "c": 12.501}, "sites": [["Y", "4c", 0.0134, 0.25, 0.1662], ["Au", "4c", 0.3001, 0.25, 0.9032], ["Sn", "4c", 0.1825, 0.25, 0.568], ["Se", "4c", 0.1016, 0.25, 0.9486], ["Se", "4c", 0.2509, 0.25, 0.2069], ["Se", "4c", 0.4851, 0.25, 0.8246]], "relaxed_in": "r²SCAN+rVV10", "before_relaxation": {"source": "a calculated one from the Open Quantum Materials Database", "space_group": "Pnma", "cell": {"a": 12.222, "b": 4.19, "c": 12.733}, "sites": [["Y", "4c", 0.0179, 0.25, 0.1639], ["Au", "4c", 0.2975, 0.25, 0.8972], ["Sn", "4c", 0.1795, 0.25, 0.5646], ["Se", "4c", 0.0999, 0.25, 0.9469], ["Se", "4c", 0.2515, 0.25, 0.2006], ["Se", "4c", 0.4836, 0.25, 0.82]]}}, "values": {"formation_energy_eV_per_atom": -1.011, "energy_above_hull_meV_per_atom": 93, "cohesive_energy_eV_per_atom": 4.3, "band_gap_eV": 0.59, "gap_is_direct": false, "least_direct_gap_eV": 0.61, "density_g_per_cm3": 6.79, "volume_Å3_per_atom": 26.15, "magnetic_order": "none", "formation_energy_with_spin_orbit_eV_per_atom": -1.001, "band_gap_with_spin_orbit_eV": 0.56, "least_direct_gap_with_spin_orbit_eV": 0.59, "dimensions_of_bonding": 3, "is_polar": false, "nearest_neighbours_Å": {"Au–Se": 2.45, "Sn–Se": 2.74, "Y–Se": 2.87}, "neighbours": {"Y": "7 Se (6 at 2.87 to 2.92 and 1 at 3.55 Å)", "Au": "4 Se (1 at 2.45, 1 at 2.47 and 2 at 3.27 Å, the nearest two 170° apart) and 2 Sn at 2.93 Å [AuSe₄, all to one side, with angles of 79, 83, 89 and 170°; 1 more Se at 3.84 Å]", "Sn": "3 Se (1 at 2.74 and 2 at 2.82 Å) and 2 Au at 2.93 Å [SnSe₃, with angles of 87 and 95°]", "Se1": "1 Au at 2.47 Å and 3 Y (2 at 2.88 and 1 at 2.92 Å)", "Se2": "2 Sn at 2.82 Å, 2 Y at 2.92 and 3.55 Å and 2 Au at 3.27 Å", "Se3": "1 Au at 2.45 Å, 1 Sn at 2.74 Å and 2 Y at 2.87 Å"}, "lowest_mixture_of_other_formulas": [{"formula": "Y2Se3", "space_group": "Fddd", "share_of_atoms": 0.417, "formation_energy_eV_per_atom": -2.192, "structure_is_from": "the Materials Project"}, {"formula": "SnSe2", "space_group": "P-3m1", "share_of_atoms": 0.25, "formation_energy_eV_per_atom": -0.443, "structure_is_from": "the Materials Project"}, {"formula": "SnSe", "space_group": "Pnma", "share_of_atoms": 0.167, "formation_energy_eV_per_atom": -0.478, "structure_is_from": "the Materials Project"}, {"formula": "Au", "share_of_atoms": 0.167}], "energy_above_that_mixture_meV_per_atom": 93}, "notes_on_the_results": {"notes": ["With a gap as narrow as this crystal's, r²SCAN+rVV10 can put the wrong valley lowest, as it does in Ge.", "Through its 7 Se, Y shares edges with 4 Y, 4 Au and 2 Sn, and corners with 2 Y, 1 Au and 2 Sn. Through its 4 Se, Au shares edges with 4 Y and 1 Sn, and corners with 1 Y, 2 Au (Au–Se–Au 79°) and 3 Sn. Through its 3 Se, Sn shares edges with 2 Y and 1 Au, and corners with 2 Y, 3 Au and 2 Sn (Sn–Se–Sn 95°).", "No moments survive from a start with parallel spins.", "The band gap is indirect, from a point near k = (0.22, 0, 0) to a point near k = (0, 0, 0.28). At their nearest, the two edges' k-points lie 0.18 Å⁻¹ apart. The least direct gap lies at a point near k = (0, 0, 0.17). Here k is in the reciprocal axes of the conventional cell.", "At its size, the gap in r²SCAN+rVV10 is typically 20 to 40% too narrow, by our tests, and can be under half the real one."], "on_the_method": {"known_error": "On compounds with a large volume per atom in our tests, it missed measured formation enthalpies by 0.06 eV per atom and volumes by 1.7% on average. Its competing phases and elements may have used any of our builds. Put on one zero, their energies agreed within 0.13 meV per atom in nine of ten, but about one magnetic run in fifty ended in another state."}}, "run_times": {"relaxation_and_ground_state": ["The learned potential PET-MAD, first guess at the structure, which DFT may not use (24 atoms): 10 s on 4 vCPUs (AMD EPYC).", "r²SCAN+rVV10 single point, 3 runs (24 atoms): from 17 s (20 k-points, spin-polarised) to 38 s (96 k-points) on 16 vCPUs (Intel Xeon), summing to 77 s.", "r²SCAN+rVV10 single point (24 atoms, 20 k-points): 31 s on 4 vCPUs (Intel Xeon).", "r²SCAN+rVV10 relaxation (24 atoms, 32 k-points, 7 steps): 45 s on 16 vCPUs (Intel Xeon).", "r²SCAN+rVV10 single point with band energies, 2 runs (24 atoms, 40 k-points): 22 s (bands at 24 k-points) and 1.7 min (bands at 72 k-points) on 16 vCPUs (Intel Xeon).", "r²SCAN+rVV10+SOC single point with band energies (24 atoms, 20 k-points, bands at 17 k-points): 83 s on 16 vCPUs (Intel Xeon).", "Together these used 91 vCPU-minutes."]}}